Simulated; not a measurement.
{"formula": "Zr2CoRu", "space_group": "Fm-3m", "property": "Mössbauer parameters", "of": {"nucleus": "99Ru"}, "method": {"name": "r²SCAN", "program": "dft", "known_error": "In our tests its isomer shifts missed 11 measured ones by 0.06 mm/s on average, of a range of 1.9."}, "notes": ["The parameters are for atoms at rest. Velocities are for the γ ray of 89.4 keV.", "The hyperfine field rests on the calculated magnetic order, leaves out its orbital and dipolar parts, which can be as large, and isn't given as a value. In our tests on two oxides, with parallel spins, it was 0.9 and 2.9 times the measured one.", "The isomer shift is against Ru metal, from the density at the nucleus by a straight line that is fitted to the measured shifts of 11 sites. Four of those are complex ions, which we calculated in salts of our own choice.", "The remaining notes are on the crystal's structure and ground state.", "r²SCAN puts the magnetic metals Cr, Fe and Co too low in energy beside many of their compounds, so one that has been made can seem unstable, most of all where that element is among its competing phases.", "r²SCAN can give a metal moments that are too large, or that the real one lacks, and can choose the wrong order."], "values": {"sites": {"Ru": {"isomer_shift_mm_per_s": 0.2, "quadrupole_coupling_mm_per_s": 0, "contact_hyperfine_field_T": null}}}, "structure": {"cell": {"a": 6.481}, "sites": [["Zr", "8c", 0.25, 0.25, 0.25], ["Co", "4a", 0, 0, 0], ["Ru", "4b", 0.5, 0.5, 0.5]], "relaxed_in": "r²SCAN", "starting_structure": "a calculated one from the Alexandria database"}, "ground_state": {"method": "r²SCAN", "program": "dft", "energy_above_hull_meV_per_atom": 25, "magnetic_order": "ferromagnetic"}, "notes_on_the_results": {"notes": ["At Ru the calculation gives a contact hyperfine field of +33.0 T, counted as positive along the crystal's net spin moment.", "By Löwdin's projections, Ru's d orbitals hold 7.43 electrons. These counts move charge from anions to cations, so they compare only between sites with like neighbours, and to about 0.03 electron."]}, "run_times": {"this_property": ["r²SCAN single point with electric field gradients (4 atoms, 25×25×25 k-mesh, spin-polarised): 47 s on 16 vCPUs (Intel Xeon).", "r²SCAN single point with electric field gradients (4 atoms, 18×18×18 k-mesh, spin-polarised): 82 s on 4 vCPUs (Intel Xeon).", "r²SCAN single point (4 atoms, 15×15×15 k-mesh, spin-polarised): 47 s on 4 vCPUs (Intel Xeon).", "Together these used 21 vCPU-minutes."]}}